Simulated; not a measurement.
{"formula": "FrBa2Co2F9", "space_group": "R3m", "property": "relaxed structure and formation energy", "method": {"name": "r²SCAN+U (U = 2.3 eV on Co)", "program": "dft", "known_error": "On oxides and halides with a U in our tests, it missed measured formation enthalpies by 0.03 eV per atom and volumes by 1% on average."}, "notes": ["DFT took every step of the relaxation. No distortion of lower symmetry was looked for, except any that an order of spins or orbitals brings, so the crystal may be unstable against one.", "The values with spin–orbit coupling rest on a further run, with no atom moved and the spins started along c. All the others leave it out.", "The hull is built from a list of measured and predicted phases of these elements, in the same method. Most of those were relaxed by a learned potential and then loosely by DFT, which in a few left the potential's cell as it was.", "The energies of the metals with a U, and of O₂, F₂ and Cl₂, each have a shift that is fitted to measured formation enthalpies.", "In our tests on fluorides of Cr and Co, the method favoured the metal's higher valence by about 0.2 eV per metal atom, which bears on the energy above the hull.", "A label such as Ba1 counts that element's sites, in the structure's order.", "The formation energy is relative to bcc Fr (a calculated form, as the solid has never been made), bcc Ba, Co's fitted energy and F₂'s fitted energy.", "Our list of phases has no other structure of this formula, so none was compared.", "Nearly all the compounds of Fr from which the hull is built are copies of like elements' compounds, so a missing competing phase is likelier than usual.", "Francium has no stable isotope, so this crystal is radioactive.", "In our tests on five chlorides and bromides, the gap in r²SCAN with a U was up to 1.5 eV too narrow. We have tested no fluoride, whose gap may be several eV too narrow.", "r²SCAN+U can choose the wrong magnetic order, or give one to a crystal that really has none."], "caution": "Some of these results are doubtful; see the notes after them.", "structure": {"cell": {"a": 5.967, "c": 21.162}, "sites": [["Fr", "3a", 0, 0, 0], ["Ba", "3a", 0, 0, 0.2155], ["Ba", "3a", 0, 0, 0.4237], ["Co", "3a", 0, 0, 0.6092], ["Co", "3a", 0, 0, 0.8259], ["F", "9b", 0.1572, 0.8428, 0.544], ["F", "9b", 0.1611, 0.8389, 0.3187], ["F", "9b", 0.1686, 0.8314, 0.7813]], "relaxed_in": "r²SCAN+U (U = 2.3 eV on Co)", "before_relaxation": {"source": "a guess, made by putting other elements into another crystal's structure, with its cell estimated from like compounds, by learned potentials and a fit to DFT's volumes", "space_group": "R3m", "cell": {"a": 5.928, "c": 21.203}, "sites": [["Fr", "3a", 0, 0, 0], ["Ba", "3a", 0, 0, 0.2165], ["Ba", "3a", 0, 0, 0.425], ["Co", "3a", 0, 0, 0.6103], ["Co", "3a", 0, 0, 0.8257], ["F", "9b", 0.1582, 0.8418, 0.5446], ["F", "9b", 0.161, 0.839, 0.3202], ["F", "9b", 0.1691, 0.8309, 0.7805]]}}, "values": {"formation_energy_eV_per_atom": -3.219, "energy_above_hull_meV_per_atom": 24, "band_gap_eV": 4.03, "gap_is_direct": false, "least_direct_gap_eV": 4.07, "density_g_per_cm3": 6.0, "volume_Å3_per_atom": 15.54, "magnetic_order": "ferrimagnetic", "kind_of_order_is_decided_in_this_method": false, "net_moment_μB_per_formula_unit": 0.0, "formation_energy_with_spin_orbit_eV_per_atom": -3.219, "band_gap_with_spin_orbit_eV": 4.02, "dimensions_of_bonding": 3, "is_polar": true, "nearest_neighbours_Å": {"Co–F": 1.98, "Ba–F": 2.73, "Fr–F": 2.96}, "neighbours": {"Fr": "12 F (3 at 2.96, 6 at 3.00 and 3 at 3.17 Å) [FrF₁₂ anticuboctahedron]", "Ba1": "12 F (3 at 2.73, 3 at 2.75 and 6 at 2.99 Å) [BaF₁₂ cuboctahedron]", "Ba2": "12 F (3 at 2.78, 3 at 3.02 and 6 at 3.03 Å) [BaF₁₂ anticuboctahedron]", "Co1 and Co2": "6 F at 1.98 to 2.13 Å [CoF₆ octahedron, angles 82 to 101°]", "F1": "2 Co at 2.12 and 2.13 Å (171° apart), 3 Ba (2 at 2.99 and 1 at 3.02 Å) and 1 Fr at 3.17 Å", "F2": "1 Co at 2.00 Å, 2 Ba at 2.75 and 2.78 Å and 2 Fr at 3.00 Å", "F3": "1 Co at 1.98 Å, 3 Ba (1 at 2.73 and 2 at 3.03 Å) and 1 Fr at 2.96 Å"}, "shortest_distances_of_other_pairs_Å": {"Ba–Co": 3.64, "Fr–Co": 3.65, "Fr–Ba": 3.94}, "lowest_mixture_of_other_formulas": [{"formula": "Ba2Co3F10", "space_group": "C2/m", "share_of_atoms": 0.446, "formation_energy_eV_per_atom": -3.114, "structure_is_from": "Alexandria"}, {"formula": "Fr4Co3F10", "space_group": "Cmce", "share_of_atoms": 0.304, "formation_energy_eV_per_atom": -2.646, "structure_is_by_analogy": true}, {"formula": "BaF2", "space_group": "Fm-3m", "share_of_atoms": 0.25, "formation_energy_eV_per_atom": -4.197, "structure_is_from": "the Materials Project"}], "energy_above_that_mixture_meV_per_atom": 24}, "notes_on_the_results": {"notes": ["Through its 12 F, Ba1 shares faces with 4 Ba and 6 Co, and corners with 6 Ba. Through its 12 F, Ba2 shares faces with 4 Ba and 4 Co, and corners with 6 Ba and 3 Co. Through its 6 F, Co1 shares faces with 4 Ba, and corners with 3 Ba and 3 Co (Co–F–Co 171°). Through its 6 F, Co2 shares faces with 6 Ba, and corners with 3 Co (Co–F–Co 171°). That count leaves out Fr.", "The relaxed crystal is itself among the listed phases, one built by analogy with a form of CsBa₂Co₂F₉.", "The magnetic order is undecided, since a last start reached a state below the one that is given, and no other orders were tried there. Its opposed Co moments are equal, as in an antiferromagnet, and it counts as ferrimagnetic only because no symmetry relates their sites.", "Relaxed from bonds that are long and short in turn from ion to ion, which the starting structure's symmetry forbids, the crystal reaches a state with opposed spins that lies 14.7 meV per Co below the state that is given, with a gap of about 4.0 eV. That shifts atoms by up to 0.29 Å, and the gain includes any tilts or other moves that come with it. So it would distort, and the values are the undistorted crystal's.", "Occupations of the d shells' natural orbitals, out of 1 for each spin, with U = 2.3 eV on Co: Co1, majority 1.00 × 5 and minority 1.00 × 2, 0.09 × 2, 0.03; Co2, majority 1.00 × 5 and minority 1.00 × 2, 0.10 × 2, 0.03.", "The electrons with a U may settle in several states, and this is the lowest that a search found in this cell.", "The band gap runs from the top of the valence bands at the zone-boundary point k = (0.5, 0, 0.5) in the spin of the positive moments to the bottom of the conduction bands at Γ in the other. The least direct gap within one spin lies at the zone-boundary point k = (0.5, 0, 0.5). Here k is in the reciprocal axes of the conventional cell."]}, "run_times": {"relaxation_and_ground_state": ["r²SCAN+U single point, 25 runs: from 18 s (14 atoms, 36 k-points, light settings) to 16 min (14 atoms, 48 k-points, spin-polarised) on 4 vCPUs, summing to 64 min.", "r²SCAN+U single point, 3 runs (spin-polarised): from 21 s (28 atoms, 98 k-points) to 72 s (14 atoms, 196 k-points) on 16 vCPUs, summing to 2.6 min.", "r²SCAN+U search for the lowest filling of the orbitals, 4 runs (14 atoms, spin-polarised, light settings): from 15 s to 5.5 min (both of those: 16 k-points) on 4 vCPUs (Intel Xeon), summing to 11 min.", "r²SCAN+U relaxation, 3 runs (14 atoms, spin-polarised): from 25 s (50 k-points, 5 steps) to 13 min (48 k-points, 23 steps) on 16 vCPUs, summing to 15 min.", "r²SCAN+U single point with band energies, 2 runs (14 atoms, 196 k-points, spin-polarised): 47 s (bands at 50 k-points) and 49 s (bands at 31 k-points) on 16 vCPUs (Intel Xeon).", "r²SCAN+U single point with band energies (14 atoms, 36 k-points, bands at 15 k-points, spin-polarised): 63 s on 4 vCPUs (Intel Xeon).", "r²SCAN+U+SOC single point with band energies (14 atoms, 36 k-points, bands at 15 k-points): 90 s on 16 vCPUs (Intel Xeon).", "Together these used 11 vCPU-hours."]}}